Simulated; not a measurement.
{"formula": "InSe", "space_group": "P6_3/mmc", "property": "Raman spectrum", "method": {"name": "harmonic modes at Γ, from force constants by displacements in r²SCAN+rVV10, and Born charges and Raman tensors by perturbation theory in r²SCAN, with Placzek's formula for a powder's areas at 532 nm and 300 K, off resonance", "program": "The DFT code, with our own scripts for the modes, their symmetries and their areas", "known_error": "In our tests on 40 insulators, half of 110 measured Raman lines were met within 1.4%, and nine in ten within 7%; the line of largest area was the one that is measured strongest in 8 of 10 crystals (whose spectra we took from memory), and no efficiency was set against a measured one."}, "notes": ["Strongest means of largest area. Widths aren't calculated, and a narrow line may stand taller.", "Only a few kinds of bond are examined in naming a mode's motion, so it may also stretch others."], "caution": "Some of these results are doubtful; see the notes after them.", "structure": {"cell": {"a": 4.017, "c": 16.931}, "sites": [["In", "4f", "1/3", "2/3", 0.1677], ["Se", "4f", "1/3", "2/3", 0.5928]], "relaxed_in": "r²SCAN+rVV10", "starting_structure": "a calculated one from the Materials Project"}, "values": {"lines_allowed_by_symmetry": 6, "strongest_line_cm-1": 114, "strongest_line_percent_of_area": 91, "strongest_line_efficiency_1e-9_per_cm_per_sr": 9800, "total_efficiency_1e-9_per_cm_per_sr": 11000, "lines": [{"frequency_cm-1": 17, "symmetry": "E2g", "area_percent_of_strongest": null, "kinetic_energy_and_motion": "In 60%, Se 40%"}, {"frequency_cm-1": 41, "symmetry": "E1g", "area_percent_of_strongest": null, "kinetic_energy_and_motion": "In 63%, Se 37%"}, {"frequency_cm-1": 114, "symmetry": "A1g", "area_percent_of_strongest": 100, "kinetic_energy_and_motion": "Se 68%, In 32%"}, {"frequency_cm-1": 173, "symmetry": "E1g", "area_percent_of_strongest": 4, "kinetic_energy_and_motion": "Se 63%, In 37%; stretches In–Se"}, {"frequency_cm-1": 177, "symmetry": "E2g", "area_percent_of_strongest": "<1", "kinetic_energy_and_motion": "Se 60%, In 40%; stretches In–Se"}, {"frequency_cm-1": 228, "symmetry": "A1g", "area_percent_of_strongest": 6, "kinetic_energy_and_motion": "In 68%, Se 32%"}], "optical_modes_by_where_symmetry_allows_them": {"Raman": "2A1g + 2E1g + 2E2g", "infrared": "A2u + E1u", "neither Raman nor infrared": "2B1g + 2B2u + 2E2u"}, "mean_electronic_permittivity": 7.08}, "measured": ["Measured: electronic permittivity 6.7 (β, in the basal plane, 298 K, Lorentz oscillator reflectance fit)."], "ground_state": {"method": "r²SCAN+rVV10", "program": "dft", "energy_above_hull_meV_per_atom": 0, "magnetic_order": "none"}, "notes_on_the_results": {"notes": ["Its lines under 50 cm⁻¹ aren't counted among the strongest, in the shares or in the efficiencies. They lie close to the laser's own line, and their areas go nearly as the inverse square of an unsure frequency. As calculated, and in percent of the strongest line above 50 cm⁻¹, those areas are 8 at 17 and 31 at 41 cm⁻¹.", "This crystal's measured lines, matched by symmetry and order, are from Huong et al. (PMC12526489).", "In the vibration at 114 cm⁻¹, with the largest move of an atom taken as 0.1 Å, the first-order changes of length include +0.02 Å for In–Se (2.64 Å long) and +0.11 Å for In–In (2.79 Å long).", "With a least direct gap of only 0.85 eV in r²SCAN+rVV10, the Raman strengths are rough, and in our test a gap of 1.2 eV gave ZnO the wrong strongest line. They grow fast as a gap narrows, so any error in the gap shows in them, and a laser of 2.33 eV that is near the real gap, or above it, gives other strengths, by resonance.", "The lowest frequency is too near zero to tell whether the crystal would distort, since for such a vibration a real one under 20 cm⁻¹ can't be told from an imaginary one.", "A separate calculation of its harmonic spectrum, by frozen waves, found no imaginary mode at its own wavevectors.", "The remaining notes are on the crystal's structure and ground state.", "At its size, the gap in r²SCAN+rVV10 is typically 20 to 40% too narrow, by our tests, and can be under half the real one."]}, "run_times": {"this_property": ["r²SCAN+rVV10 finite-difference Γ-point phonons with their ground state (8 atoms, 128 k-points): 23 s on 16 vCPUs (AMD EPYC).", "r²SCAN DFPT permittivity and Born charges with their ground state (8 atoms, 128 k-points, further k-points of its own for the field's response): 72 s on 4 vCPUs (Intel Xeon 6975P-C).", "r²SCAN DFPT Raman tensors and χ⁽²⁾ with their ground state (8 atoms, 72 k-points, 300-point k-mesh for the density and further k-points of its own for the field's response): 3.8 min on 16 vCPUs (AMD EPYC).", "Together these used 71 vCPU-minutes."]}}